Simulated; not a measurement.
{"formula": "K3LiP2O7", "space_group": "C222_1", "property": "orbital make-up of the electronic states", "method": {"name": "r²SCAN, with Löwdin's projections of the states", "program": "our DFT code", "known_error": "In our tests on 61 crystals, our DFT code and VASP agreed within 0.05 eV on a centre and 1 point on a share nine times in ten, but another choice of orbitals often changes a share by 10 to 60% of itself, and typically moves a centre by 0.1 eV, or by 0.3 for an early metal's d and 0.7 for a metal's p."}, "notes": ["Our DFT code projects the states on free atoms' orbitals, made orthogonal by Löwdin's method, and our own script averages over energy, so counts and shares are approximate.", "A shell's centre is the mean energy of the middle 80% of its filled states, over all its element's atoms, and its marks are the means around their 10% and 90% points. Its count includes its share of the bonds, so a formally empty shell has one too.", "What a shell has below the lowest energy that is counted, as in the 2s bands of N, O and F, is left out, so its count can be short.", "Energies are from the valence-band top, and states are counted down to −12 eV, or −17 for K 3p. A shell may have gaps between its marks, so its centre is a mean and needn't be a level. Weight in a distant band can pull a mark far out, and the centre too.", "The shares of the highest filled and the lowest empty state are means over any states that are degenerate with them. Those within 0.3 eV can differ, since a flatter band nearby can outweigh that state.", "The remaining notes are on the crystal's structure and ground state.", "The gap in r²SCAN is typically 20 to 30% too narrow, by our tests."], "caution": "Some of these results are doubtful; see the notes after them.", "structure": {"cell": {"a": 6.051, "b": 9.304, "c": 13.319}, "sites": [["K", "4a", 0.1345, 0, 0], ["K", "8c", 0.1201, 0.3437, 0.1234], ["Li", "4b", 0, 0.9892, 0.25], ["P", "8c", 0.134, 0.3078, 0.8447], ["O", "4b", 0, 0.6223, 0.25], ["O", "8c", 0.0192, 0.3235, 0.5659], ["O", "8c", 0.1577, 0.1001, 0.3523], ["O", "8c", 0.1865, 0.1521, 0.8187]], "relaxed_in": "r²SCAN", "starting_structure": "a calculated one from the Materials Project"}, "values": {"filled_shells": {"K 3p": {"electrons_per_atom": 6.0, "centre_eV": -11.32, "lower_mark_eV": -11.5, "upper_mark_eV": -11.2}, "P 3p": {"electrons_per_atom": 1.1, "centre_eV": -4.68, "lower_mark_eV": -8.4, "upper_mark_eV": -2.2}, "O 2p": {"electrons_per_atom": 5.1, "centre_eV": -2.3, "lower_mark_eV": -5.7, "upper_mark_eV": -0.2}}, "shares_within_0.3_eV_of_the_valence_band_top_percent": {"O 2p": 98, "the rest": 2}, "shares_within_0.3_eV_of_the_conduction_band_bottom_percent": {"O 2p": 2, "the rest": 98}, "shares_of_the_highest_filled_state_percent": {"O 2p": 99, "the rest": 1}, "shares_of_the_lowest_empty_state_percent": {"O 2p": 1, "the rest": 99}}, "ground_state": {"method": "r²SCAN", "program": "our DFT code", "energy_above_hull_meV_per_atom": 0, "magnetic_order": "none"}, "notes_on_the_results": {"notes": ["The highest energy at which K 3p holds most of the states is −11.08 eV, and the next band begins 1.80 eV above that.", "The rest of the states lies in shells that aren't named, such as most elements' outer s, or in no orbital, as between the atoms. At the conduction-band bottom it is so large that the named shells are a poor description. Most metals' empty p shells aren't projected on, so their neighbours' counts and shares take in part of that weight."]}, "run_times": {"this_property": ["Our DFT code, r²SCAN single point with density of states (26 atoms, 75 k-points, 605-point k-mesh for the density of states): 72 s on 16 vCPUs (AMD EPYC)."]}}